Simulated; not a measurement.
{"formula": "C2H8N5O3P", "space_group": "P2_1/c", "property": "refractive index and optical absorption", "method": {"name": "r²SCAN+rVV10 by independent particles, moved to HSE06's gap, without excitons, local fields, phonons or spin–orbit coupling", "program": "dft", "known_error": "In our tests on three crystals of molecules or rare-gas atoms the refractive index was 6 to 9% too high, partly because their relaxed cells are denser than the measured ones."}, "notes": ["Local fields, which are strong in a molecule or a molecular ion, would lower the index most along its bonds, and can halve the birefringence, though they hardly changed a carbonate's.", "The onsets rest on HSE06's gap, which is too narrow in such crystals, and leave out excitons, which lower a real edge and so take back much of that error, or reverse it. In our two tests, that gap lay 0.3 and 0.4 eV above the measured edge of absorption.", "The remaining notes are on the crystal's structure and ground state.", "In a crystal of molecules, the gap in r²SCAN+rVV10 was typically 35 to 45% narrower than by G₀W₀ in our tests."], "values": {"refractive_index_at_long_wavelengths": 1.63, "electronic_permittivity": 2.66, "refractive_index_at_589_nm": 1.65, "refractive_index_at_589_nm_by_polarisation": {"at 40° from c": 1.48, "along b": 1.71, "at 45° from a": 1.75}, "birefringence_at_long_wavelengths": 0.248, "birefringence_at_589_nm": 0.264, "abbe_number": 44, "onset_of_direct_absorption_at_1_per_μm_eV": 5.59, "onset_above_band_gap_eV": 0.17, "onset_of_direct_absorption_at_10_per_μm_eV": 5.73, "direct_absorption_at_589_nm_per_μm": 0, "efficiency_of_an_ideal_solar_cell_0.5_μm_thick_by_direct_absorption_percent": 0.0}, "structure": {"cell": {"a": 8.012, "b": 11.395, "c": 7.605, "beta": 94.99}, "sites": [["C", "4e", 0.0294, 0.0961, 0.2882], ["C", "4e", 0.1653, 0.5079, 0.3842], ["H", "4e", 0.1081, 0.2645, 0.3389], ["H", "4e", 0.1309, 0.569, 0.8783], ["H", "4e", 0.1486, 0.6961, 0.3799], ["H", "4e", 0.22, 0.1529, 0.4596], ["H", "4e", 0.3595, 0.0817, 0.9995], ["H", "4e", 0.3606, 0.5668, 0.5465], ["H", "4e", 0.4518, 0.6089, 0.1886], ["H", "4e", 0.4621, 0.1537, 0.7095], ["P", "4e", 0.4328, 0.6837, 0.0417], ["O", "4e", 0.2545, 0.6817, 0.9603], ["O", "4e", 0.443, 0.1246, 0.5831], ["O", "4e", 0.4979, 0.6955, 0.5973], ["N", "4e", 0.0378, 0.5193, 0.8117], ["N", "4e", 0.0832, 0.0768, 0.7979], ["N", "4e", 0.1001, 0.6159, 0.3353], ["N", "4e", 0.1255, 0.1772, 0.3695], ["N", "4e", 0.293, 0.0063, 0.0097]], "relaxed_in": "r²SCAN+rVV10", "starting_structure": "a measured one from the Crystallography Open Database"}, "ground_state": {"method": "r²SCAN+rVV10", "program": "dft", "energy_above_hull_meV_per_atom": 131, "magnetic_order": "none"}, "notes_on_the_results": {"notes": ["Every transition is moved up by 0.98 eV, which makes the least direct gap 5.42 eV, as in HSE06. That is also its band gap.", "The transition across r²SCAN+rVV10's least direct gap, at Γ, is forbidden or nearly so: its Kane energy 2|p|²/m is under 0.01 eV. The first transition at that point whose mean Kane energy is 1 eV or more lies 0.26 eV higher.", "Some polarisation reaches 1 per μm at 5.56 eV, and at 5.85 eV all of them do, a spread of 0.29 eV. The first polarisation lies at 47° from a and the last at 40° from a, 87° apart.", "Up to 12 eV, the mean ε₂, smoothed by 0.1 eV, has peaks of 2.3 at 6.0 eV, 2.1 at 7.9 eV and 2.5 at 9.9 eV."]}, "run_times": {"this_property": ["HSE06 single point with band energies (76 atoms, 8 k-points, bands at 4 k-points): 35 s on 32 vCPUs (Intel Xeon).", "r²SCAN+rVV10 single point with independent-particle optics (76 atoms, 24 k-points, 302 bands, k·p interpolation between the k-points): 94 s on 16 vCPUs (Intel Xeon).", "r²SCAN+rVV10 single point with independent-particle optics (76 atoms, 24 k-points, 1 k-point for the optics, 111 empty bands): 44 s on 16 vCPUs (Intel Xeon).", "Together these used 55 vCPU-minutes."]}}